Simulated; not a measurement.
{"formula": "CdS", "space_group": "P6_3mc", "property": "point defect", "of": {"defect": "P on S's site", "site": ["S", "2a", 0, 0, 0.188]}, "method": {"name": "HSE06 supercell at one k-point, with the atoms held where r²SCAN+rVV10 left them after a search in PBEsol, and corrected for its size", "program": "VASP 6.6.1, with our DFT code for the band gap and the permittivities, and pydefect 0.10.1 for the correction", "known_error": "Only two deep acceptors' levels were checked, which were 0.06 and 0.13 eV deeper than measured; it binds localised holes less deeply than our study in r²SCAN, by up to 2 eV in the widest gaps."}, "notes": ["Charges from +3 to −1 were calculated, in a supercell of 56 atoms whose images lie 11.0 Å apart. There, at one mean-value k-point, away from Γ, VASP relaxed 19 defect structures with PBEsol, and then, with r²SCAN+rVV10, the best at each charge that the defect held. A relaxation stops, often at its first step in the second functional, once it is predicted to gain under 4 meV more in the first or 8 meV in the second, and that gain is counted. One that runs out of steps may have up to 50 meV left. The size correction (after Kumagai and Oba) uses a static permittivity of 8.7 to 9.0 by axis. Of two sites it is on the one that is lowest at a charge of −1, by 0.01 eV in PBEsol. Its other charges were started only there, and on another site its levels may differ.", "Only the nearest neighbours are listed, so longer bonds may be left out.", "The remaining notes are on the crystal's structure and ground state.", "A crystal with this formula and space group has been made, but this one began from another, predicted structure, and needn't have the same arrangement of atoms.", "The gap in r²SCAN+rVV10 is typically 20 to 30% too narrow, by our tests."], "caution": "Some of these results are doubtful; see the notes after them.", "values": {"host_band_gap_eV": 2.18, "stable_charges": [2, 1, 0, -1], "transition_levels": [{"charges": "+2/+1", "above_valence_band_eV": 0.3, "below_conduction_band_eV": 1.88}, {"charges": "+1/0", "above_valence_band_eV": 0.73, "below_conduction_band_eV": 1.45}, {"charges": "0/-1", "above_valence_band_eV": 0.9, "below_conduction_band_eV": 1.28}]}, "structure": {"cell": {"a": 4.141, "c": 13.489}, "sites": [["Cd", "2a", 0, 0, 0], ["Cd", "2b", "1/3", "2/3", 0.2502], ["S", "2a", 0, 0, 0.188], ["S", "2b", "1/3", "2/3", 0.4382]], "relaxed_in": "r²SCAN+rVV10", "starting_structure": "a calculated one from the Alexandria database"}, "ground_state": {"method": "r²SCAN+rVV10", "program": "our DFT code", "energy_above_hull_meV_per_atom": 0, "magnetic_order": "none"}, "notes_on_the_results": {"notes": ["VASP then ran HSE06 on five of the defect's structures and on the perfect cell, with the atoms held. Those are the states that were stable in r²SCAN or might become so, and the hybrid hasn't tested any other charge. The valence-band top is the perfect cell's highest level, moved by r²SCAN's step from its k-point to the true top, and the gap of 2.2 eV is HSE06's by our DFT code.", "As the Fermi level rises through the gap, the defect's charge goes from +2 to +1, then 0, then −1. (+2/+1) lies 0.30 eV above the valence-band top and 1.88 eV below the conduction-band bottom. (+1/0) lies 0.73 eV above the valence-band top and 1.45 eV below the conduction-band bottom. (0/−1) lies 0.90 eV above the valence-band top and 1.28 eV below the conduction-band bottom.", "Counting from the valence-band top, the study from r²SCAN+rVV10's energies, in the same gap, has (+2/+1) at 0.26 eV; (+1/0) unsettled at 0.30 eV; (0/−1) at 1.03 eV. That study's energy at a charge of 0 isn't plain r²SCAN's, whose self-interaction tends to spread a carrier. The trapped hole's energy is taken from its orbital, as calculated in the same structure without that carrier.", "At a charge of −1, it has 4 Cd at 2.46 Å, where S had 4 Cd at 2.53 Å. At a charge of 0, with one unpaired electron and 46% of the atoms' spin on one P, it has 4 Cd at 2.48 to 2.57 Å, where S had 4 Cd at 2.53 Å. At a charge of +1, it has 1 S at 2.21 Å and 3 Cd at 2.47 to 2.53 Å, where S had 4 Cd at 2.53 Å (of which 1 Cd is now 3.85 Å away), and lies 1.0 Å off the site, and one S atom has moved 1.0 Å towards the defect's site. At a charge of +2, with one unpaired electron and 51% of the atoms' spin on one P, it has 1 S at 2.12 Å and 3 Cd at 2.57 to 2.69 Å, where S had 4 Cd at 2.53 Å (of which 1 Cd is now 4.13 Å away), and lies 1.1 Å off the site, and one S atom has moved 1.1 Å towards the defect's site.", "With self-interaction taken out, the study in r²SCAN traps a hole 1.03 eV from the valence-band top, at a charge of 0. Methods can differ by half an eV or more on such a carrier, even on one structure.", "The charge 0 is stable by only 0.09 eV, which is within this method's error, so it may not be stable at all."]}, "run_times": {"this_property": ["Our DFT code, r²SCAN single point, 2 runs (8 atoms): 5 s (72 k-points) and 13 s (243 k-points) on 4 vCPUs (AMD EPYC).", "Our DFT code, r²SCAN single point with band energies, 3 runs (8 atoms): from 8 s (72 k-points, bands at 46 k-points) to 10 s (147 k-points, bands at 4 k-points) on 4 vCPUs (AMD EPYC), summing to 27 s.", "Our DFT code, HSE06 single point (8 atoms, 72 k-points): 27 s on 16 vCPUs (AMD EPYC).", "Our DFT code, r²SCAN DFPT Γ-point phonons, permittivity and Born charges with their ground state (8 atoms, 98 k-points, 300-point k-mesh for the density and further k-points of its own for the field's response): 65 s on 16 vCPUs (AMD EPYC).", "pydefect, finite-size charge corrections, 28 runs: 2 to 3 s each on 4 vCPUs, summing to 68 s.", "Its runs, timed or not, include those on the perfect crystal, and the semilocal search for the defect's structures."]}}